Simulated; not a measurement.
{"formula": "BaV2O6·H2O", "space_group": "P2_12_12_1", "property": "the elastic constants, and the bulk, shear and Young's moduli", "method": {"name": "small strains, starting from the crystal as relaxed in RPBE", "program": "our DFT code", "run_in": "RPBE", "as_run": ["Our DFT code strained the relaxed crystal, in RPBE."], "by_quantity": ["bulk modulus: RPBE, Hill's mean"], "in_general": "The cell is strained slightly along each independent direction, its atoms are relaxed, and the elastic constants are read from the stresses, in the ground state's own method and magnetic order. The moduli are Hill's means for a dense polycrystal at 0 K. They say how a perfect crystal gives at first, and nothing of when it yields or breaks. Our DFT code, VASP or ABINIT gives the forces and stresses, and our own scripts fit the constants to them. Outside our DFT code they also relax the atoms, and they correct VASP's stress for its cutoff."}, "notes": ["Our DFT code strained the relaxed crystal, in RPBE."], "caution": "Some of these results are doubtful; see the notes after them.", "values": {"bulk_modulus_in_GPa": 15, "shear_modulus_in_GPa": 11, "Young's_modulus_in_GPa": 26}, "structure": {"cell": {"a": 7.606, "b": 9.221, "c": 11.01}, "sites": [["Ba", "4a", 0.207, 0.1291, 0.4734], ["V", "4a", 0.019, 0.7875, 0.668], ["V", "4a", 0.1922, 0.5162, 0.4808], ["O", "4a", -0.0227, 0.26, 0.6823], ["O", "4a", 0.0624, 0.6183, 0.5879], ["O", "4a", 0.0527, 0.4041, 0.4074], ["O", "4a", 0.1019, 0.8955, 0.3292], ["O", "4a", 0.1641, 0.5931, 0.0479], ["O", "4a", 0.197, 0.3602, 0.8783], ["O", "4a", 0.1736, 0.9055, 0.6336], ["H", "4a", 0.042, 0.9017, 0.2503], ["H", "4a", 0.1527, 0.7983, 0.3338]], "relaxed_in": "RPBE", "starting_structure": "one from the Crystallography Open Database (Avtamonova et al., Izvestiya Akademii Nauk SSSR, Neorganicheskie Materialy, 1988), to which we added H by geometry"}, "notes_on_the_results": {"notes": ["Elastic constants in GPa (atoms relaxed under strains of about 1%, x along a and y in the plane of a and b): C₁₁ = 39.0, C₁₂ = 12.2, C₁₃ = 8.1, C₂₂ = 50.1, C₂₃ = 10.9, C₃₃ = 12.3, C₄₄ = 7.7, C₅₅ = 12.8, C₆₆ = 18.0.", "A polycrystal, by Hill's mean: bulk modulus 15.0 GPa, shear modulus 10.8 GPa, Young's modulus 26.2 GPa, Poisson's ratio 0.21. The crystal is so anisotropic that the mean is only a rough guide, since Reuss's and Voigt's bounds put the bulk modulus between 11.8 and 18.2 GPa."]}, "run_times": {"this_calculation": ["Our DFT code, RPBE relaxation in a fixed cell for the elastic constants, 7 runs (48 atoms, 24 k-points): from 18 s (2 steps) to 1.7 min (9 steps) on 16 vCPUs, summing to 8.0 min."]}}